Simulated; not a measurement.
{"fragment": "Si2H6", "formula": "Si2H6", "covered_by": "Cl*, 11 in the cell, or 9.9 a nm²", "face": "CoSi₂(111)", "about": "Part of a network of reactions for the thermal atomic layer deposition of CoSi2 on itself. The slab was cut from the crystal at rev-vdW-DF2's lattice (a = 5.349 Å), and is 10.7 Å thick, with its lowest 50% of atoms held and Si outermost. In rev-vdW-DF2 it had the lowest surface energy of 18 endings of 9 low-index faces that aren't polar, each in its smallest cell, at chemical potentials midway between those of the film's equilibria with its two neighbouring solids. In rev-vdW-DF2's tests of this slab with Cl, CO and an adatom, a finer k-mesh than the energies' moved an energy of adsorption by up to 0.02 eV (1.6%), a wider cell (where the site was the same) by 0.01 eV (1.2%), and more held layers by 0.09 eV (7.5%), where the percentages are of those energies' mean size.", "method": "Plane-wave PAW DFT in our DFT code. rev-vdW-DF2 made the structures and vibrations, from starts that learned potentials proposed, and r²SCAN+rVV10, optB88-vdW and RPBE are single points on those structures. optB88-vdW is close kin to rev-vdW-DF2, so their agreement shows little. RPBE has no dispersion, so it binds large fragments too weakly, to the slab and to each other. A star marks what is adsorbed. Energies are electronic, with no zero-point energy unless they say so. PET-MAD ran with D3 dispersion. The slab is Co36Si72, with its lowest 54 atoms held, in a cell of 1.12 nm² by 30 Å, with a dipole correction. Its k-mesh is 2×2 shifted for structures and 3×3 shifted for energies, which are extrapolated from a Gaussian smearing of 0.2 eV. Each energy had a search for lower electronic states. rev-vdW-DF2's also tested for a magnet, and the other methods have spin only where it found one. In a bond or a structure the slab's atoms are marked (s) and the layer's (l), and z is from the slab's highest atom under the layer alone. Atoms count as bonded within 1.22 times the sum of their covalent radii plus 0.1 Å, and hollows of different stacking aren't told apart. Wavenumbers are with the slab held still, so by the reduced mass the stretch of a bond to one of its atoms is too low, by up to about half where that atom is much the lighter. The layer is held still too, so the stretch of a heavy atom's bond to one of its light atoms can be several times too low. The layer's copies are spectators, and whatever the equation names is added to them. Every structure has that same count, which stay whole on the slab but are arranged anew, and its energy is taken against the layer alone, as its own search arranged it, which needn't be the lowest way. What is added can squeeze the spectators into the rest of a small cell, which can cost more than on a wide face at this coverage. Only a metal atom that is added, bare or in a complex, may bond to spectators, and not if one of its ligands is their like. Any other bond to one counts as another species, and so as another step. Whether such a layer would form, or last at a process's temperature, isn't tested here.", "the_layer_alone_in_rev-vdW-DF2": {"copies_by_their_bonds": {"Cl to 1 Si": 9, "Cl to 1 Co and 1 Si": 2}, "it_rebuilds_the_face": "It moves atoms of the slab by up to about 1.5 Å."}, "known_errors": ["Against 9 binding energies of H, O and small molecules on Ru, Rh and Ir, derived from measurements, the mean absolute error was 0.33 eV (29% of the mean size) in rev-vdW-DF2, 0.49 (43%) in r²SCAN+rVV10, 0.33 (29%) in optB88-vdW and 0.29 (25%) in RPBE. In rev-vdW-DF2, all of them were too strong. RPBE's error is mostly that of NH₃ and two alkanes, which it binds too weakly or not at all. In rev-vdW-DF2, 7 differences between them of over 0.2 eV (0.61 on average) were 25% off, and 100% had the right sign. So rev-vdW-DF2 missed our pass mark (0.2 eV and 25%, with differences under 50% off and 85% right in sign). Trends between faces are barely tested. No measured case had a halogen, a precursor or a large ligand, or was on Mo or a compound.", "That check is of clean faces. Among spectators only two values were checked, water's binding among O on Ru and CO's barrier to burning among O on Rh (with 0.44 of a layer, against the measured 0.5), and the mean absolute error was 0.18 eV (20% of the mean size) in rev-vdW-DF2, 0.33 (37%) in r²SCAN+rVV10, 0.18 (21%) in optB88-vdW and 0.27 (30%) in RPBE. These are too few for a pass.", "A lower arrangement may exist. A fragment that is no step's reactant has seldom had such a start.", "Of 161 random states and tops on covered faces, a search twice as long from another seed found one lower by over 0.1 eV for 29 (18%), by 1.12 eV at most, and only a higher one for 25. It found one for 1 of the 2 that had none.", "In 14 random cases with no spin in the narrower cells, VASP's r²SCAN+rVV10 gave the saddles' heights over their two ends within 0.008 eV of this program's on average (1.0% of their mean size), and 0.04 eV at worst."], "search": "The learned potential PET-MAD relaxed 112 starts, and then 64 changes to the lowest. The starts brought the free molecule down onto the layer or into a hole in it, or took its poses from the clean face, so a lower form may lie behind a barrier. Some were set aside, as a spectator rose out of contact with the slab (6 starts). Another learned potential relaxed the lowest again. DFT relaxed 5 of the proposed structures.", "reaction": "Si2H6(g) → Si2H6*", "its_energy_eV": {"covered": {"rev-vdW-DF2": -0.27, "r²SCAN+rVV10": -0.27, "optB88-vdW": -0.38, "RPBE": 0.15, "range": "0.53 eV, 198% of their mean size (0.11 eV without RPBE)", "signs": "differ, but only by RPBE's"}, "clean": {"rev-vdW-DF2": -0.35, "r²SCAN+rVV10": -0.33, "optB88-vdW": -0.43, "RPBE": 0.19}}, "rise_from_the_clean_face_eV": {"rev-vdW-DF2": 0.07, "r²SCAN+rVV10": 0.07, "optB88-vdW": 0.04, "RPBE": -0.04, "range": "0.11 eV, of values near zero (0.03 eV without RPBE)", "signs": "differ, but only by RPBE's"}, "in_rev-vdW-DF2": {"bonded": "it lies clear of the slab", "bonded_on_the_clean_face": "no bond to the slab", "bonds_to_the_slab_Å": "none, and the nearest contact is 4.43 Å", "own_bonds_Å": {"Si1–H2": 1.49, "Si1–H3": 1.49, "Si1–H4": 1.5, "Si1–Si5": 2.34, "Si5–H6": 1.49, "Si5–H7": 1.49, "Si5–H8": 1.49}, "bader_charge_e": 0.01, "bader_charges_e": {"Si1": 1.94, "H2": -0.64, "H3": -0.65, "H4": -0.65, "Si5": 1.94, "H6": -0.64, "H7": -0.65, "H8": -0.65}, "work_function_eV": {"the_layer_alone": 5.8, "with_it": 5.83}, "wavenumbers_cm-1": "28 32 40 52 57 97 162 354 363 418 606 609 810 885 907 910 922 925 2139 2146 2154 2156 2166 2173", "to_the_nearest_spectators_Å": ["H6–Cl(l) 2.98", "H2–Cl(l) 3.14", "H6–Cl(l) 3.15"], "structure_Å": "Si1 0.00 0.00 4.77; H2 -0.78 0.66 3.68; H3 -0.71 0.21 6.06; H4 0.05 -1.47 4.49; Si5 2.17 0.87 4.89; H6 2.94 0.56 3.65; H7 2.89 0.27 6.06; H8 2.14 2.35 5.08; Cl(l) 4.76 1.46 1.47; Cl(l) -2.78 1.70 1.49; Cl(l) 3.02 -1.69 1.46"}, "notes_on_the_results": {"doubts": ["Si2H6*, with the layer, moves an atom of the slab by about 1.47 Å, so it doesn't simply lie on the face as that was cut."]}, "run_times": ["a search for a fragment's layers with the learned potential PET-MAD (126 atoms): 2,509 s on 16 vCPUs (AMD EPYC).", "anneals by molecular dynamics, and relaxations with a learned potential, and not DFT (119 atoms): 93 s on one shared H100.", "relaxations with a learned potential, and not DFT, 2 runs (119 to 127 atoms): 1 to 2 s each on one shared H100.", "rev-vdW-DF2 relaxation of a slab in our DFT code, 9 runs (119 to 127 atoms): 99 to 872 s each on 16 vCPUs (AMD EPYC, Intel Xeon).", "rev-vdW-DF2 single point on a slab in our DFT code, with a search for lower electronic states, 4 runs (119 to 127 atoms): 31 to 1,109 s each on 16 vCPUs (AMD EPYC, Intel Xeon).", "a search for a fragment's poses with the learned potential PET-MAD (116 atoms): 354 s on 16 vCPUs (AMD EPYC).", "a search for a fragment's poses among spectators with the learned potential PET-MAD (127 atoms): 959 s on 16 vCPUs (AMD EPYC).", "r²SCAN+rVV10 single point on a slab in our DFT code, with a search for lower electronic states, 2 runs (119 to 127 atoms): 208 to 434 s each on 16 vCPUs (AMD EPYC, Intel Xeon).", "optB88-vdW single point on a slab in our DFT code, with a search for lower electronic states, 2 runs (119 to 127 atoms): 71 to 130 s each on 16 vCPUs (AMD EPYC).", "RPBE single point on a slab in our DFT code, with a search for lower electronic states, 2 runs (119 to 127 atoms): 49 to 102 s each on 16 vCPUs (AMD EPYC, Intel Xeon).", "rev-vdW-DF2 force constants of an adsorbate by finite differences in our DFT code, 2 runs (127 atoms): 492 s each on 16 vCPUs (AMD EPYC, Intel Xeon)."]}